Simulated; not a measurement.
{"title": "Diffusion of Re through Ti₅Si₃, as an interstitial", "series": ["Guests in Ti₅Si₃, between the sites", "Re in silicides, between the sites"], "method": "Plane-wave PAW DFT in our DFT code, in a neutral periodic cell of the ideal crystal, of fixed size, at 0 K, with no zero-point energy or spin–orbit coupling. The learned potential PET-OMat-S 1.0 proposed starting structures, and gives none of the values. r²SCAN relaxed them with quicker settings: a 2×2×2 k-mesh, a smearing of 0.2 eV, coarser grids, larger cores for a host's late metals, and plane waves that fade out around 390 eV. r²SCAN's energies are single points at those structures, on a 5×5×5 mesh (interpolated from a coarser one) with that cutoff at 450 eV and a search for lower electronic and magnetic states, and are extrapolated from a smearing of 0.1 eV to none. PBEsol, RPBE and optB86b-vdW gave single points on the coarse mesh, with spin only where r²SCAN has moments and with those structures stretched to each one's own lattice, and take r²SCAN's correction for the mesh. As a second code, VASP repeated r²SCAN's single points on the coarse mesh, at 600 eV and with its own PAW datasets, and takes the same correction. It's left out where its run seems to have lost the guest's moment, or didn't converge.", "search": "The potential found 20 forms and tried 74 paths between them. r²SCAN then made 17 relaxations, screened the saddles that could matter by single points, and made 2 climbing-image elastic bands, from bent starts. No saddle's vibrations were calculated. The search lets the guest push out a host atom that stays near, but adds no other defect to the ideal crystal. This is diffusion through the perfect lattice, while in a real film grain boundaries are often much faster.", "definitions": "The migration barrier is the highest saddle of the lowest path found on which the guest can travel without end, over the defect's lowest form. The highest saddle over the guest's own element is the solution energy plus the barrier. The guest comes from hexagonal close-packed Re. A relaxation volume is by how much the defect would swell the crystal at a fixed shape (which the bulk modulus also assumes), and directions are on the conventional cell's three axes.", "known_errors": "Interstitials' barriers in compounds haven't been checked against measurements. In tests, a final mesh 1.6 times as dense moved 9 barriers by 0.01 eV on average (0.4% of their size, and 0.03 eV at most), and 21 vacancies' formation energies by 0.03 eV on average (1.4% of their size, and 0.13 eV at most). Cells of twice the size moved 14 barriers by 0.09 eV on average (3.0% of their size, and 0.39 eV at most), and 12 vacancies' formation energies by 0.07 eV on average (2.3% of their size, and 0.29 eV at most). VASP in our DFT code's place moved 7 barriers by 0.01 eV on average (0.3% of their size, and 0.02 eV at most), and 4 vacancies' formation energies by 0.01 eV on average (0.3% of their size, and 0.02 eV at most). The search can miss a lower path or form. Of 53 routes that a test searched again, twice as hard and with other potentials, 4 ended with a saddle or a resting form over 0.1 eV lower, and 2 with one that much higher, by up to 23% of the barrier. ", "doubts": ["Some of these results are doubtful; see the notes after them."], "host": {"name": "Ti₅Si₃", "structure": "Mn₅Si₃ type", "space_group": "P6_3/mcm (193)", "r²SCAN lattice constants, Å": [7.444, 7.444, 5.113], "r²SCAN bulk modulus, GPa": 148, "supercell": "144 sites, at least 12.89 Å from their images", "formation energy, eV per atom": {"r²SCAN": -0.81, "PBEsol": -0.84, "RPBE": -0.75, "optB86b-vdW": -0.78, "r²SCAN in VASP": -0.81}, "r²SCAN chemical potentials, in eV from the pure elements'": {"Ti-rich": {"Ti": 0.0, "Si": -2.17}, "Si-rich": {"Ti": -1.3, "Si": 0.0}}}, "values": {"migration barrier, eV": {"r²SCAN": 0.32, "PBEsol": 0.29, "RPBE": 0.34, "optB86b-vdW": 0.31}, "solution energy, eV": {"r²SCAN": 2.54, "PBEsol": 2.43, "RPBE": 2.43, "optB86b-vdW": 2.28}, "highest saddle over the guest's own element, eV": {"r²SCAN": 2.86, "PBEsol": 2.71, "RPBE": 2.77, "optB86b-vdW": 2.59}, "directions": "That barrier is for travel along [0 0 1] or any equivalent.", "migration barrier in all three dimensions, eV": {"r²SCAN": 2.63, "PBEsol": 2.74, "RPBE": 2.46, "optB86b-vdW": 2.69}, "agreement": "r²SCAN, PBEsol, RPBE and optB86b-vdW put the migration barrier from 0.29 to 0.34 eV, a spread of 16% of r²SCAN's value."}, "rates": {"about": "Each is log₁₀ of a rate in s⁻¹, as ν exp(−E/kT) with that functional's energy. ν is 1.1 THz, the frequency in a sine-shaped well of the limiting hop's r²SCAN height, length and mass. That leaves out the entropy and the number of equivalent hops, which can add two or more decades, and an error of 0.1 eV is 0.75 decades at 400 °C. Where the barrier is under a few kT, this law doesn't hold.", "one interstitial's passages over the highest saddle": {"100 °C": {"r²SCAN": 7.7, "PBEsol": 8.2, "RPBE": 7.4, "optB86b-vdW": 7.8}, "400 °C": {"r²SCAN": 9.7, "PBEsol": 9.9, "RPBE": 9.5, "optB86b-vdW": 9.7}, "800 °C": {"r²SCAN": 10.5, "PBEsol": 10.7, "RPBE": 10.4, "optB86b-vdW": 10.6}}}, "the lowest form, in r²SCAN": {"form": "The guest lies off the sites, 2.03 Å from the nearest.", "guest's nearest atoms' distances, Å": {"Ti": [2.42, 2.44, 2.44, 2.46, 2.46, 2.47], "Si": [2.97, 3.04, 3.04]}, "guest's moment, μB": 0.0, "relaxation volume, Å³": 16.8, "atoms around the guest (x y z from it, Å)": "Ti -1.85 0.00 -1.56; Ti -0.72 1.73 1.56; Ti -0.72 -1.74 1.56; Ti 1.26 1.70 -1.26; Ti 1.26 -1.70 -1.26; Ti 2.11 0.00 1.30; Si -2.64 0.00 1.37; Si -1.21 2.50 -1.24; Si -1.21 -2.50 -1.24; Si 1.73 2.57 1.37; Si 1.73 -2.58 1.37; Si 3.23 0.00 -1.25"}, "the highest saddle, in r²SCAN": {"on a hop in which": "the guest moves 2.68 Å", "guest's nearest atoms' distances, Å": {"Ti": [2.27, 2.28, 2.29, 2.85, 2.85, 2.87], "Si": [2.9, 2.91]}, "guest's moment, μB": 0.0, "relaxation volume, Å³": 16.8, "atoms around the guest (x y z from it, Å)": "Ti -1.12 -1.95 0.34; Ti -1.10 1.97 0.34; Ti 2.26 0.03 0.34; Ti -1.81 0.02 -2.20; Ti 0.93 -1.56 -2.20; Ti 0.93 1.60 -2.20; Si -2.88 0.02 0.32; Si 1.47 -2.49 0.32; Si 1.47 2.54 0.31; Ti -1.83 0.02 2.80; Ti 0.93 -1.58 2.80; Ti 0.94 1.62 2.81"}, "path": {"about": "Energies here are r²SCAN's with the quicker settings, over form A, which is the lowest with the final ones. These hops can be repeated without end, and each round advances the guest by 2.56 Å along [0 0 1] on average.", "forms": {"A": {"energy, eV": 0.0, "form": "The guest lies off the sites, 2.03 Å from the nearest."}}, "hops": [{"from": "A", "to": "A", "in which": "the guest moves 2.68 Å", "top, eV": 0.35}]}, "notes_on_the_results": {"doubts": ["With the quicker settings r²SCAN also found a structure 0.32 eV under the lowest interstitial, in which the defect has come apart or disordered the host. It isn't counted."]}, "run_times": ["r²SCAN relaxation of the perfect supercell, in our DFT code (144 atoms): 132 s on 16 vCPUs (AMD EPYC).", "r²SCAN single points at the full cutoff, on the fine mesh with a search for lower electronic states, and on the coarse mesh, in our DFT code (144 atoms): 1,451 s on 32 vCPUs (AMD EPYC).", "single points in PBEsol, RPBE, optB86b-vdW, in our DFT code (144 atoms): 262 s on 8 vCPUs (AMD EPYC).", "relaxations of a reference crystal or molecule in each functional, in our DFT code, 8 runs (2 to 16 atoms): 6 to 35 s each on 8 vCPUs (AMD EPYC).", "a search for forms and paths with the learned potential PET-OMat-S 1.0, which only proposes structures (145 atoms): 1,245 s on 8 vCPUs (AMD EPYC).", "a stretch of the search for the lowest path, which is many r²SCAN relaxations and elastic bands, in our DFT code (145 atoms): 245 s on one H100.", "r²SCAN single points at the full cutoff, on the fine mesh with a search for lower electronic states, and on the coarse mesh, in our DFT code, 3 runs (145 atoms): 92 to 131 s each on one H100.", "single points in PBEsol, RPBE, optB86b-vdW, in our DFT code (145 atoms): 51 s on one H100."]}